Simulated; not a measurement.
{"formula": "Co3Ni2Ir3", "space_group": "C2/m", "property": "orbital make-up of the electronic states", "method": {"name": "r²SCAN, with Löwdin's projections of the states", "program": "our DFT code", "known_error": "In our tests on 61 crystals, our DFT code and VASP agreed within 0.05 eV on a centre and 1 point on a share nine times in ten, but another choice of orbitals often changes a share by 10 to 60% of itself, and typically moves a centre by 0.1 eV, or by 0.3 for an early metal's d and 0.7 for a metal's p."}, "notes": ["Our DFT code projects the states on free atoms' orbitals, made orthogonal by Löwdin's method, and our own script averages over energy, so counts and shares are approximate.", "A shell's centre is the mean energy of the middle 80% of its filled states, over all its element's atoms, and its marks are the means around their 10% and 90% points. Its count includes its share of the bonds, so a formally empty shell has one too.", "Energies are from the Fermi level, and states are counted down to −12 eV. A shell may have gaps between its marks, so its centre is a mean and needn't be a level. Weight in a distant band can pull a mark far out, and the centre too.", "Densities of states are of both spins, and are converged to about 5%, except beside narrow peaks and in dips. Those at the Fermi level are averaged over about 0.1 eV, so beside a steep edge they take in its tail.", "The rest of the states lies in shells that aren't named, such as most elements' outer s, or in no orbital, as between the atoms. Most metals' empty p shells aren't projected on, so their neighbours' counts and shares take in part of that weight.", "These states are calculated without spin–orbit coupling, which would split Ir 5d.", "The remaining notes are on the crystal's structure and ground state.", "r²SCAN puts the magnetic metals Cr, Fe and Co too low in energy beside many of their compounds, so one that has been made can seem unstable, most of all where that element is among its competing phases.", "r²SCAN can give a metal moments that are too large, or that the real one lacks, and can choose the wrong order."], "structure": {"cell": {"a": 16.887, "b": 2.634, "c": 4.432, "beta": 93.43}, "sites": [["Co", "2a", 0, 0, 0], ["Co", "4i", 0.1279, 0, 0.3728], ["Ni", "4i", 0.2507, 0, 0.7416], ["Ir", "2d", 0, 0.5, 0.5], ["Ir", "4i", 0.3719, 0, 0.1223]], "relaxed_in": "r²SCAN", "starting_structure": "a calculated one from the Alexandria database"}, "values": {"filled_shells": {"Co 3d": {"electrons_per_atom": 7.7, "centre_eV": -2.84, "lower_mark_eV": -5.2, "upper_mark_eV": -0.6}, "Ni 3d": {"electrons_per_atom": 8.8, "centre_eV": -2.25, "lower_mark_eV": -4.3, "upper_mark_eV": -0.7}, "Ir 5d": {"electrons_per_atom": 8.0, "centre_eV": -3.56, "lower_mark_eV": -6.1, "upper_mark_eV": -0.7}}, "states_at_the_fermi_level_per_eV_per_atom": 1.13, "mean_states_per_eV_per_atom_in_ranges_from_the_fermi_level": {"−1.5 to 0 eV": 1.38, "−0.3 to 0 eV": 1.19, "0 to 0.3 eV": 1.02, "0 to 1.5 eV": 0.96}, "shares_at_the_fermi_level_percent": {"Co 3d": 40, "Ir 5d": 32, "Ni 3d": 22, "the rest": 6}, "states_at_the_fermi_level_per_eV_per_atom_of_its_element": {"Co 3d": 1.19, "Ni 3d": 0.99, "Ir 5d": 0.96}}, "ground_state": {"method": "r²SCAN", "program": "our DFT code", "energy_above_hull_meV_per_atom": 84, "magnetic_order": "ferromagnetic"}, "notes_on_the_results": {"notes": ["Within 1.5 eV of the Fermi level the density of states, per eV and atom and averaged over about 0.1 eV, is highest (1.70) at −1.45 eV. Within 1.5 eV of the Fermi level it is lowest (0.68) at the upper end of that range."]}, "run_times": {"this_property": ["Our DFT code, r²SCAN single point with density of states (8 atoms, 1,568 k-points, 9,375-point k-mesh for the density of states, spin-polarised): 4.8 min on 16 vCPUs (AMD EPYC)."]}}